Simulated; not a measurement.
{"formula": "CuPS3", "space_group": "P4_2/mnm", "property": "Seebeck coefficient against doping and temperature", "of": {"carriers": "electrons"}, "method": {"name": "Boltzmann equation at a constant relaxation time, on r²SCAN's bands with spin–orbit coupling", "program": "The DFT code and BoltzTraP2 26.3.1", "known_error": "In our only tests with gaps over 1 eV in r²SCAN, on three oxides and TiCoSb, whose gaps reach 2.2 eV, it fell short of all 14 measured coefficients, typically by a third. Our checks add no k-points between the lines that a note describes, so a value can occasionally be off by several times what they show, above all where many bands cross near an edge, as in a supercell."}, "notes": ["Each mass is that of one parabolic band with as many electrons and the same conductivity or Seebeck coefficient. Those are of the electrons alone, and count the undoped crystal's own among them.", "The values without an axis are for grains of all orientations side by side.", "While one sign of carrier conducts, the coefficient depends on how the relaxation time changes with energy, and not on its length. The second set of values has scattering in proportion to the density of states, which in doped crystals missed measurements by more, nearly always falling short, and sometimes had the wrong sign.", "The highest power factor is sought among the dopings of 10¹⁷ to 10²¹ per cm³ that give the coefficient the carriers' own sign, and leave the Fermi level within 0.5 eV of the gap.", "Doping only moves the Fermi level in the static crystal's bands, which is crude at 10²¹ per cm³. Phonon drag and polarons are left out, and whether the crystal can be so doped or so heated isn't calculated.", "The remaining notes are on the crystal's structure and ground state.", "r²SCAN puts Cu's and Ag's filled d levels too high, so such a compound's gap is typically 0.6 to 1.1 eV too narrow, and can close."], "caution": "Some of these results are doubtful; see the notes after them.", "values": {"net_doping_per_cm3": [1e+18, 1e+19, 1e+20, 1e+21], "seebeck_coefficient_microvolt_per_K": {"300 K": [-673, -475, -280, -102], "600 K": [-746, -547, -349, -156], "900 K": [-705, -574, -376, -177]}, "seebeck_coefficient_with_scattering_by_density_of_states_microvolt_per_K": {"300 K": [-626, -429, -239, -78], "600 K": [-710, -511, -314, -123], "900 K": [-693, -548, -350, -154]}, "seebeck_coefficient_by_axis_microvolt_per_K": {"a": {"300 K": [-671, -473, -277, -94], "600 K": [-734, -536, -338, -141], "900 K": [-686, -561, -363, -162]}, "c": {"300 K": [-697, -500, -315, -168], "600 K": [-827, -628, -431, -235], "900 K": [-798, -638, -440, -234]}}, "conductivity_over_relaxation_time_1e18_per_ohm_m_s": {"300 K": [0.0076, 0.076, 0.74, 6.5], "600 K": [0.0062, 0.062, 0.61, 5.6], "900 K": [0.0054, 0.051, 0.51, 4.6]}, "conductivity_over_relaxation_time_by_axis_1e18_per_ohm_m_s": {"a": {"300 K": [0.011, 0.11, 1.0, 8.8], "600 K": [0.0082, 0.082, 0.81, 7.1], "900 K": [0.0068, 0.064, 0.63, 5.6]}, "c": {"300 K": [0.0017, 0.017, 0.16, 1.9], "600 K": [0.0022, 0.022, 0.23, 2.6], "900 K": [0.0027, 0.026, 0.26, 2.8]}}, "undoped_seebeck_coefficient_microvolt_per_K": {"600 K": 269, "900 K": 183}, "undoped_seebeck_coefficient_with_scattering_by_density_of_states_microvolt_per_K": {"600 K": 171, "900 K": 70}, "undoped_seebeck_coefficient_by_axis_microvolt_per_K": {"a": {"600 K": 299, "900 K": 230}, "c": {"600 K": null, "900 K": -154}}, "undoped_conductivity_over_relaxation_time_1e18_per_ohm_m_s": {"600 K": 1.4e-05, "900 K": 0.002}, "undoped_conductivity_over_relaxation_time_by_axis_1e18_per_ohm_m_s": {"a": {"600 K": 2e-05, "900 K": 0.0027}, "c": {"600 K": 4.3e-06, "900 K": 0.00075}}, "undoped_carriers_of_each_sign_per_cm3": {"600 K": 940000000000000.0, "900 K": 1.6e+17}, "fermi_level_above_the_conduction_band_bottom_eV": {"300 K": [-0.14, -0.08, -0.02, 0.07], "600 K": [-0.34, -0.22, -0.1, 0.05], "900 K": [-0.55, -0.37, -0.19, 0.01]}, "conductivity_mass_in_electron_masses": {"300 K": [3.7, 3.7, 3.8, 4.3], "600 K": [4.5, 4.5, 4.6, 5.0], "900 K": [5.5, 5.5, 5.6, 6.1]}, "seebeck_mass_in_electron_masses": {"300 K": [4.0, 4.0, 4.0, 3.7], "600 K": [3.5, 3.5, 3.5, 3.2], "900 K": [2.9, 2.9, 2.9, 2.6]}, "highest_power_factor_over_relaxation_time_1e10_W_per_m_K2_s": {"300 K": 8.1, "600 K": 14, "900 K": 15}, "doping_at_that_power_factor_per_cm3": {"300 K": 4e+20, "600 K": 8e+20, "900 K": 8e+20}, "seebeck_coefficient_at_that_power_factor_microvolt_per_K": {"300 K": -164, "600 K": -178, "900 K": -194}, "gap_of_these_bands_eV": 1.4}, "structure": {"cell": {"a": 5.318, "c": 14.903}, "sites": [["Cu", "4d", 0, 0.5, 0.25], ["P", "4e", 0, 0, 0.0957], ["S", "4f", 0.2089, 0.2089, 0], ["S", "8j", 0.2671, 0.2671, 0.3366]], "relaxed_in": "r²SCAN", "starting_structure": "a calculated one from the Materials Project"}, "ground_state": {"method": "r²SCAN", "program": "dft", "energy_above_hull_meV_per_atom": 0, "magnetic_order": "none"}, "notes_on_the_results": {"notes": ["The undoped crystal's own electrons and holes change the coefficient by 10 μV/K or more up to 10¹⁸ per cm³ at 900 K, and the second set's often at heavier doping and lower temperature too. Those values hang on the gap, and on giving electrons and holes the same relaxation time. r²SCAN usually makes a gap too narrow.", "The bands have a gap of 1.40 eV, against a gap of 1.41 eV without spin–orbit coupling.", "The sums count the calculated bands' states within 1.2 eV of the band edges, with BoltzTraP2's limit on the Fermi function's argument (fd._FD_XMAX) set to 60. For the second set, our script finds the mean squared velocity at each energy in bins of 0.005 meV, on up to eight randomly shifted k-meshes.", "BoltzTraP2 interpolated the bands from 396 k-points that symmetry leaves distinct, and misses further points near the edges by about 1 meV. The crystal's lattice planes lie up to 14.9 Å apart, so each k-point near a band edge was put on a line of 16 across the zone, at right angles to those planes. As a check, the sums were repeated with lines of half as many, and with a Fourier series that is smoother from one line to the next, each time with other random shifts. That changes the given tables of Seebeck coefficients and conductivities by 5% or less, with a coefficient's size taken as at least 86 μV/K and at most 500. Any that it changes by over 5%, or doesn't give, is null, as is an axis's coefficient wherever its conductivity is. So is any mass or power factor that rests on one, or itself changes by over 10%, or whose best doping isn't settled.", "The undoped values hang on the gap, and the coefficient above all on the assumption that electrons and holes have the same relaxation time. At 600 K they hold only for a perfect crystal, since a real one's defects can outnumber so few carriers. At 300 K so few carriers cross the gap that they aren't given."]}, "run_times": {"this_property": ["r²SCAN+SOC single point with band energies, 5 runs (20 atoms, 32 k-points): from 24 s (bands at 18 k-points) to 2.7 min (bands at 162 k-points) on 16 vCPUs, summing to 6.9 min.", "BoltzTraP2, band interpolation and Boltzmann transport, 3 runs (20 atoms, 17 bands): from 24 s (215 irreducible k-points) to 28 s (396 irreducible k-points) on 4 vCPUs (AMD EPYC), summing to 77 s.", "Together these used 1.9 vCPU-hours."]}}